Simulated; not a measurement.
{"formula": "Ba2Sr3Zn7", "space_group": "P-62m", "property": "Bader charges", "method": {"name": "r²SCAN, with Bader's analysis of the density", "program": "our DFT code", "known_error": "In our tests on over 100 crystals, our DFT code's and VASP's mean charges of an element differed by 0.01 e in the median, and by about 0.3 e at most, in perchlorates, where our DFT code's match a calculation with all the electrons."}, "notes": ["Sites are numbered by element in the order of the structure's list, and are given only where an element's atoms differ by 0.05 e or more.", "A Bader charge is not an oxidation state: in a salt it's usually smaller, and in an alloy it also counts how the atoms share the space.", "Our own script averages the atoms' charges, and gives any maximum of the density on a bond between two like atoms of a non-metal or metalloid to those atoms.", "Electrons between the atoms, as in an electride, count as an atom's unless the density has a maximum there."], "caution": "The crystal's structure or ground state is in some doubt; see the notes after the results.", "structure": {"cell": {"a": 9.767, "c": 4.43}, "sites": [["Ba", "2c", "1/3", "2/3", 0], ["Sr", "3g", 0.2521, 0, 0.5], ["Zn", "1a", 0, 0, 0], ["Zn", "3f", 0.7257, 0, 0], ["Zn", "3g", 0.6034, 0, 0.5]], "relaxed_in": "r²SCAN", "starting_structure": "a calculated one, made by putting other elements into a structure from the Materials Project or the Crystallography Open Database and relaxing it with the learned potential PET-OMat"}, "values": {"mean_charges_e": {"Ba": 1.12, "Sr": 1.29, "Zn": -0.88}, "charges_of_unlike_sites_e": {"Zn1": -0.79, "Zn2": -0.78, "Zn3": -1.01}, "mean_basin_volumes_Å3": {"Ba": 34.2, "Sr": 23.6, "Zn": 32.4}}, "ground_state": {"method": "r²SCAN", "program": "our DFT code", "energy_above_hull_meV_per_atom": 20, "magnetic_order": "ferromagnetic", "kind_of_order_is_decided_in_this_method": false}, "notes_on_the_results": {"notes": ["The remaining notes are on the crystal's structure and ground state.", "The magnetic order is undecided, since no order with opposed spins was tried. DFT often gives a metal weak moments that the real one lacks, so this one's may not be real."]}, "run_times": {"this_property": ["Our DFT code, r²SCAN single point with Bader charges (12 atoms, 275 k-points, spin-polarised): 65 s on 16 vCPUs (AMD EPYC)."]}}